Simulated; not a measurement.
{"formula": "Rb2NaEuCl6", "space_group": "Fm-3m", "property": "effective masses", "method": {"name": "r²SCAN+rVV10 without spin–orbit coupling or phonons, as the bare bands' conductivity masses, averaged over each edge's carriers at 300 K", "program": "The DFT code and BoltzTraP2 26.3.1"}, "notes": ["The distance to the next band is the least at one k-point, among the states within 0.1 eV of the edge.", "The masses are averaged over magnetic domains.", "A density-of-states mass is that of one band with both spins which would hold as many carriers.", "Spin–orbit coupling on its heavy atoms can change the masses markedly.", "Spin–orbit coupling splits a degenerate valence top, and in our tests on nine cubic crystals made the holes' density-of-states mass 1.8 times lighter.", "The moments are held in their order, which a real crystal may have lost at 300 K. Another order, even of nearly the same energy, can halve or double a heavy mass.", "The remaining notes are on the crystal's structure and ground state.", "r²SCAN puts Eu's filled 4f levels too high, which narrows the gap of a compound of divalent Eu or closes it, and its volume can be 5% too small. It also binds trivalent Eu too weakly, by about 0.6 eV for each Eu atom beyond its usual error, in our test against measurement.", "Beside the open 4f shell of trivalent Ce, Eu or Yb, the gap in r²SCAN+rVV10 usually opens at the 4f levels, and was 4 to 8 times too narrow in our tests on five oxides.", "r²SCAN+rVV10 can choose the wrong magnetic order, or give one to a crystal that really has none."], "caution": "Some of these results are doubtful; see the notes after them.", "structure": {"cell": {"a": 10.631}, "sites": [["Rb", "8c", 0.25, 0.25, 0.25], ["Na", "4a", 0, 0, 0], ["Eu", "4b", 0.5, 0.5, 0.5], ["Cl", "24e", 0.2503, 0, 0]], "relaxed_in": "r²SCAN+rVV10", "starting_structure": "a calculated one from the Materials Project"}, "values": {"electron_mass_mₑ": 6.1, "electron_density_of_states_mass_mₑ": 3.3, "effective_density_of_conduction_states_at_300_K_per_cm3": 1.5e+20, "conduction_bottom_at": "L", "distance_to_the_next_conduction_band_of_its_spin_eV": "over 5", "distance_to_the_conduction_bottom_of_the_other_spin_eV": 4.01, "hole_mass_mₑ": 4.1, "hole_density_of_states_mass_mₑ": 5.7, "effective_density_of_valence_states_at_300_K_per_cm3": 3.4e+20, "valence_top_at": "Γ", "distance_to_the_next_valence_band_of_its_spin_eV": 0.0, "distance_to_the_valence_top_of_the_other_spin_eV": 0.22}, "ground_state": {"method": "r²SCAN+rVV10", "program": "dft", "energy_above_hull_meV_per_atom": 40, "magnetic_order": "ferromagnetic", "kind_of_order_is_decided_in_this_method": false}, "notes_on_the_results": {"notes": ["Electrons, whose edge lies at L: 6.12 mₑ in all directions. Their density-of-states mass, that of one band with both spins which would hold as many carriers as all their valleys do, is 3.33 mₑ. At the edge's own wavevector, the next band of its spin lies 5.24 eV higher. Among the states within 0.1 eV of the edge, that vertical distance falls to about 5.02 eV. The other spin's edge lies about 4.01 eV higher.", "Two bands of one spin meet at the valence top, to within 5 meV.", "The gap of these bands, 0.44 eV, is well under HSE06's, 2.57, so their edges may be other states than the real ones, or have other shapes.", "The remaining notes are on the crystal's structure and ground state.", "Its Eu has a moment of about 6 μB, which marks it as trivalent, or nearly so. The real trivalent ion has no moment in its ground state, since its orbital moment, which is left out here, cancels its spin. r²SCAN+rVV10 also puts its one empty majority-spin 4f level at or just above the Fermi level, which closes any real gap or makes it far too narrow.", "The magnetic order is undecided, since the lowest states are too close to rank with confidence. The spins lie 7.5 Å or more apart and hardly couple, so they would be paramagnetic at all but the lowest temperatures.", "A distortion to a lower symmetry strains the crystal by up to 1.2% and shifts atoms by up to 0.04 Å, which is averaged out in the structure that is given."], "on_the_method": {"known_error": "We have no test on magnets or on bands as narrow as its electrons' and holes', whose masses depend strongly on the functional, and whose real carriers often hop as small polarons."}}, "run_times": {"this_property": ["r²SCAN+rVV10 single point with band energies, 5 runs (10 atoms, 5×5×5 k-mesh, spin-polarised): from 7 s (bands at 32 k-points) to 24 s (bands at 197 k-points) on 16 vCPUs, summing to 81 s.", "BoltzTraP2, band interpolation and Boltzmann transport (10 atoms, 11 bands, 279 irreducible k-points): 5 s on 4 vCPUs (AMD EPYC).", "Together these used 22 vCPU-minutes."]}}